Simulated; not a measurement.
{"formula": "BaPt2Ga", "space_group": "Pmmn", "property": "Bader charges", "method": {"name": "r²SCAN, with Bader's analysis of the density", "program": "our DFT code", "known_error": "In our tests on over 100 crystals, our DFT code's and VASP's mean charges of an element differed by 0.01 e in the median, and by about 0.3 e at most, in perchlorates, where our DFT code's match a calculation with all the electrons."}, "notes": ["A Bader charge is not an oxidation state: in a salt it's usually smaller, and in an alloy it also counts how the atoms share the space.", "Our own script averages the atoms' charges, and gives any maximum of the density on a bond between two like atoms of a non-metal or metalloid to those atoms.", "Electrons between the atoms, as in an electride, count as an atom's unless the density has a maximum there.", "The values leave out spin–orbit coupling."], "values": {"mean_charges_e": {"Ba": 1.33, "Pt": -0.94, "Ga": 0.55}, "mean_basin_volumes_Å3": {"Ba": 27.6, "Pt": 25.6, "Ga": 16.2}}, "structure": {"origin_choice": 2, "cell": {"a": 4.363, "b": 7.029, "c": 6.196}, "sites": [["Ba", "2a", 0.25, 0.25, 0.134], ["Pt", "4e", 0.25, 0.0568, 0.6232], ["Ga", "2b", 0.25, 0.75, 0.3848]], "relaxed_in": "r²SCAN", "starting_structure": "a calculated one from the Alexandria database"}, "ground_state": {"method": "r²SCAN", "program": "our DFT code", "energy_above_hull_meV_per_atom": 39, "magnetic_order": "none"}, "run_times": {"this_property": ["Our DFT code, r²SCAN single point with Bader charges (8 atoms, 480 k-points): 42 s on 4 vCPUs (Intel Xeon)."]}}